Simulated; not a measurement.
{"formula": "LiPN2", "space_group": "I-42d", "property": "effective masses", "method": {"name": "r²SCAN without spin–orbit coupling or phonons, as the bare bands' conductivity masses, averaged over each edge's carriers at 300 K", "program": "The DFT code and BoltzTraP2 26.3.1", "known_error": "In our tests against HSE06 with spin–orbit coupling, r²SCAN's mean masses were 8% off for the electrons of 12 semiconductors and 13% off for the holes of nine, which were mostly too light."}, "notes": ["A carrier's mass is the harmonic mean over directions.", "The distance to the next band is the least at one k-point, among the states within 0.1 eV of the edge.", "Coordinates of k are in the reciprocal axes of the conventional cell.", "The remaining notes are on the crystal's structure and ground state.", "The gap in r²SCAN is typically 20 to 30% too narrow, by our tests."], "structure": {"cell": {"a": 4.527, "c": 7.252}, "sites": [["Li", "4a", 0, 0, 0], ["P", "4b", 0, 0, 0.5], ["N", "8d", 0.3314, 0.25, 0.125]], "relaxed_in": "r²SCAN", "starting_structure": "a measured one from the Crystallography Open Database"}, "values": {"electron_mass_mₑ": 0.45, "electron_masses_by_direction_mₑ": {"in the ab plane": 0.5, "along c": 0.37}, "electron_density_of_states_mass_mₑ": 0.45, "effective_density_of_conduction_states_at_300_K_per_cm3": 7.6e+18, "conduction_bottom_at": "Γ", "distance_to_the_next_conduction_band_eV": 2.67, "hole_mass_mₑ": 1.3, "hole_masses_by_direction_mₑ": {"in the ab plane": 1.5, "along c": 1.1}, "hole_density_of_states_mass_mₑ": 3.4, "effective_density_of_valence_states_at_300_K_per_cm3": 1.6e+20, "valence_top_at": "zone-boundary point k = (0.5, 0, 0.5)", "distance_to_the_next_valence_band_eV": 0.39}, "ground_state": {"method": "r²SCAN", "program": "dft", "energy_above_hull_meV_per_atom": 0, "magnetic_order": "none"}, "run_times": {"this_property": ["r²SCAN single point with band energies, 6 runs (8 atoms, 5×5×5 k-mesh): from 4 s (bands at 29 k-points) to 13 s (bands at 320 k-points) on 4 vCPUs (AMD EPYC), summing to 50 s.", "BoltzTraP2, band interpolation and Boltzmann transport (8 atoms, 3 bands, 576 irreducible k-points): 36 s on 4 vCPUs (Intel Xeon).", "Together these used 5.7 vCPU-minutes."]}}